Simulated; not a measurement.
{"material": "Si₀.₆₅₆₂₅Ge₀.₃₄₃₇₅/Si₀.₉₃₇₅Sn₀.₀₆₂₅ on Si(001)", "family": "junctions of silicon, germanium and tin", "design": {"substrate": "Si", "face": "001", "first": "Si0.65625Ge0.34375", "second": "Si0.9375Sn0.0625"}, "junction": "Si₀.₆₅₆₂₅Ge₀.₃₄₃₇₅/Si₀.₉₃₇₅Sn₀.₀₆₂₅ on Si(001)", "substrate": "Si", "face": "001", "method": "VASP. Each layer is strained to the substrate's lattice and relaxed in r²SCAN+rVV10. Its band edges are HSE06's, plus the shift that spin–orbit coupling gives the valence edge in r²SCAN. A superlattice of the two, relaxed in r²SCAN, lines them up. An alloy's conduction edge is the centre of its lowest unfolded valley. Its valence edge comes from the centre of its cell's three top levels, split again by the standard three-band formula, with its parents' calculated splitting under this strain and the cell's own strength of spin–orbit coupling.", "check_against_measurements": {"summary": "Against 19 measured junctions on (001), the barrier for holes missed by 0.10 eV on average, which passed narrowly. Most were measured by only one laboratory each, 17 have pure silicon as one side, and only three differ in tin, by up to 10%. The four barriers for electrons all join silicon to alloys with at most 35% germanium, so those in germanium-rich or tin alloys are unchecked, as are junctions of germanium with its tin alloys, the (110) face and the gaps.", "properties": {"barrier for holes": {"bar": "met", "least_change_taken_as_resolved": "0.2 eV"}, "barrier for electrons": {"bar": "missed, with only four measured junctions against the six needed, though those were 0.05 eV off on average", "least_change_taken_as_resolved": "0.2 eV"}}}, "limits": "The atoms are at rest and the interfaces abrupt. Each layer is taken as coherent and uniform, whether or not it could be grown so. This method's gaps are mostly too small, by up to about 0.3 eV in cubic III–V compounds, 0.5 in cubic II–VI ones and 0.9 in ZnO, so it can close a narrow gap that is really open. Against the centre of the top levels in cells of 256 atoms, in r²SCAN without spin–orbit coupling, an alloy's valence edge was mostly within 0.04 eV, but up to 0.12 too low in alloys of very unlike anions, whose highest, partly localised level lay up to 0.18 above it. The small cell also mixes the valleys, so the conduction edge can lie 0.3 eV above the cell's lowest level, and is then uncertain by about 0.1.", "definition": "A barrier is the step in energy that a carrier meets in passing from the first layer into the second, as the mean of the superlattice's two interfaces. For electrons it is the second layer's conduction edge less the first's, and for holes the first layer's valence edge less the second's.", "barriers_eV": {"HSE06": {"electrons": -0.134, "holes": 0.1}, "HSE06 with spin–orbit coupling": {"electrons": -0.134, "holes": 0.104}}, "alignment_as_calculated": "of type II, with electrons in the second layer and holes in the first, whose edges lie 0.74 eV apart, though its smaller barrier is near enough to zero for the method's error to change the type", "first_layer": {"material": "Si0.65625Ge0.34375", "cell": "one special quasirandom structure of 32 atoms", "unstrained_a_by_Vegards_law_A": 5.507, "mean_strain_in_plane_percent": -1.36, "strain_along_growth_axis_percent": 0.82, "mean_tensile_stress_in_plane_GPa": -2.2, "mean_bond_lengths_A": {"Ge–Ge": 2.421, "Si–Ge": 2.379, "Si–Si": 2.346}, "band_gap_eV": {"HSE06": 0.922, "HSE06 with spin–orbit coupling": 0.875}, "HSE06_valleys_above_conduction_edge_eV": {"Δ": [0.0, 0.0, 0.18], "X": [0.13, 0.13, 0.27], "L": [0.77, 0.76, 0.75, 0.77], "Γ": [2.11]}, "splitting_of_top_two_valence_bands_from_its_parents_under_this_strain_eV": 0.068, "small_cells_own_highest_level_above_the_valence_edge_eV": -0.002, "structure_before_relaxing": {"cell_A": [[7.682, 0.0, 0.0], [0.0, 7.682, 0.0], [0.0, 0.0, 11.157]], "symbols": ["Si", "Si", "Si", "Ge", "Si", "Si", "Si", "Si", "Ge", "Ge", "Ge", "Si", "Ge", "Si", "Si", "Si", "Si", "Ge", "Ge", "Si", "Si", "Si", "Si", "Ge", "Ge", "Si", "Ge", "Si", "Si", "Si", "Ge", "Si"], "positions_A": [[0.0, 0.0, 0.697], [1.92, 0.0, 2.092], [1.92, 1.92, 3.487], [0.0, 1.92, 4.881], [0.0, 0.0, 6.276], [1.92, 0.0, 7.67], [1.92, 1.92, 9.065], [0.0, 1.92, 10.46], [0.0, 3.841, 0.697], [1.92, 3.841, 2.092], [1.92, 5.762, 3.487], [0.0, 5.762, 4.881], [0.0, 3.841, 6.276], [1.92, 3.841, 7.67], [1.92, 5.762, 9.065], [0.0, 5.762, 10.46], [3.841, 0.0, 0.697], [5.762, 0.0, 2.092], [5.762, 1.92, 3.487], [3.841, 1.92, 4.881], [3.841, 0.0, 6.276], [5.762, 0.0, 7.67], [5.762, 1.92, 9.065], [3.841, 1.92, 10.46], [3.841, 3.841, 0.697], [5.762, 3.841, 2.092], [5.762, 5.762, 3.487], [3.841, 5.762, 4.881], [3.841, 3.841, 6.276], [5.762, 3.841, 7.67], [5.762, 5.762, 9.065], [3.841, 5.762, 10.46]]}, "structure_after_relaxing": {"cell_A": [[7.682, 0.0, 0.0], [0.0, 7.682, 0.0], [0.0, 0.0, 11.105]], "symbols": ["Si", "Si", "Si", "Ge", "Si", "Si", "Si", "Si", "Ge", "Ge", "Ge", "Si", "Ge", "Si", "Si", "Si", "Si", "Ge", "Ge", "Si", "Si", "Si", "Si", "Ge", "Ge", "Si", "Ge", "Si", "Si", "Si", "Ge", "Si"], "positions_A": [[0.033, 0.007, 0.662], [1.925, 0.021, 2.061], [1.949, 1.885, 3.474], [0.029, 1.89, 4.866], [0.002, -0.021, 6.277], [1.921, -0.007, 7.635], [1.9, 1.914, 8.992], [0.001, 1.896, 10.369], [-0.017, 3.835, 0.662], [1.92, 3.821, 2.112], [1.921, 5.802, 3.504], [0.0, 5.789, 4.894], [0.01, 3.862, 6.278], [1.944, 3.847, 7.666], [1.927, 5.768, 9.018], [0.028, 5.786, 10.396], [3.809, -0.02, 0.678], [5.759, -0.009, 2.031], [5.731, 1.934, 3.473], [3.812, 1.915, 4.888], [3.837, 0.006, 6.261], [5.761, 0.019, 7.609], [5.782, 1.905, 8.991], [3.841, 1.891, 10.373], [3.859, 3.864, 0.68], [5.763, 3.849, 2.083], [5.761, 5.748, 3.503], [3.841, 5.765, 4.915], [3.829, 3.833, 6.262], [5.737, 3.82, 7.64], [5.755, 5.775, 9.019], [3.813, 5.79, 10.401]]}}, "second_layer": {"material": "Si0.9375Sn0.0625", "cell": "one special quasirandom structure of 32 atoms", "unstrained_a_by_Vegards_law_A": 5.5, "mean_strain_in_plane_percent": -1.24, "strain_along_growth_axis_percent": 0.89, "mean_tensile_stress_in_plane_GPa": -2.2, "mean_bond_lengths_A": {"Si–Si": 2.35, "Si–Sn": 2.513}, "band_gap_eV": {"HSE06": 0.889, "HSE06 with spin–orbit coupling": 0.846}, "HSE06_valleys_above_conduction_edge_eV": {"Δ": [0.0, 0.0, 0.15], "X": [0.14, 0.12, 0.23], "L": [1.04, 1.06, 1.06, 1.04], "Γ": [2.07]}, "splitting_of_top_two_valence_bands_from_its_parents_under_this_strain_eV": 0.062, "small_cells_own_highest_level_above_the_valence_edge_eV": 0.03, "structure_before_relaxing": {"cell_A": [[7.682, 0.0, 0.0], [0.0, 7.682, 0.0], [0.0, 0.0, 11.129]], "symbols": ["Si", "Si", "Si", "Si", "Si", "Si", "Si", "Si", "Si", "Si", "Si", "Si", "Si", "Si", "Si", "Si", "Si", "Si", "Si", "Si", "Si", "Sn", "Si", "Si", "Si", "Si", "Si", "Si", "Si", "Si", "Si", "Sn"], "positions_A": [[0.0, 0.0, 0.696], [1.92, 0.0, 2.087], [1.92, 1.92, 3.478], [0.0, 1.92, 4.869], [0.0, 0.0, 6.26], [1.92, 0.0, 7.651], [1.92, 1.92, 9.043], [0.0, 1.92, 10.434], [0.0, 3.841, 0.696], [1.92, 3.841, 2.087], [1.92, 5.762, 3.478], [0.0, 5.762, 4.869], [0.0, 3.841, 6.26], [1.92, 3.841, 7.651], [1.92, 5.762, 9.043], [0.0, 5.762, 10.434], [3.841, 0.0, 0.696], [5.762, 0.0, 2.087], [5.762, 1.92, 3.478], [3.841, 1.92, 4.869], [3.841, 0.0, 6.26], [5.762, 0.0, 7.651], [5.762, 1.92, 9.043], [3.841, 1.92, 10.434], [3.841, 3.841, 0.696], [5.762, 3.841, 2.087], [5.762, 5.762, 3.478], [3.841, 5.762, 4.869], [3.841, 3.841, 6.26], [5.762, 3.841, 7.651], [5.762, 5.762, 9.043], [3.841, 5.762, 10.434]]}, "structure_after_relaxing": {"cell_A": [[7.682, 0.0, 0.0], [0.0, 7.682, 0.0], [0.0, 0.0, 11.097]], "symbols": ["Si", "Si", "Si", "Si", "Si", "Si", "Si", "Si", "Si", "Si", "Si", "Si", "Si", "Si", "Si", "Si", "Si", "Si", "Si", "Si", "Si", "Sn", "Si", "Si", "Si", "Si", "Si", "Si", "Si", "Si", "Si", "Sn"], "positions_A": [[0.002, 0.002, 0.692], [1.902, 0.019, 2.108], [1.901, 1.94, 3.468], [0.016, 1.938, 4.826], [0.109, 0.015, 6.114], [1.897, 0.024, 7.591], [1.916, 1.925, 9.017], [0.019, 1.939, 10.433], [0.024, 3.839, 0.718], [1.903, 3.825, 2.11], [1.92, 5.743, 3.444], [0.017, 5.739, 4.826], [0.002, 3.817, 6.218], [1.902, 3.822, 7.6], [1.808, 5.765, 8.906], [0.031, 5.742, 10.426], [3.842, 0.115, 0.794], [5.782, 0.019, 2.108], [5.78, 1.921, 3.492], [3.822, 1.939, 4.828], [3.726, -0.001, 6.142], [5.775, 0.021, 7.607], [5.758, 2.033, 9.127], [3.817, 1.944, 10.442], [3.826, 3.732, 0.822], [5.784, 3.824, 2.11], [5.761, 5.762, 3.468], [3.822, 5.741, 4.828], [3.839, 3.839, 6.244], [5.781, 3.81, 7.608], [5.885, 5.638, 9.017], [3.82, 5.748, 10.427]]}}, "superlattice_before_relaxing": {"cell_A": [[7.682, 0.0, 0.0], [0.0, 7.682, 0.0], [0.0, 0.0, 33.303]], "symbols": ["Si", "Si", "Si", "Ge", "Si", "Si", "Si", "Si", "Ge", "Ge", "Ge", "Si", "Ge", "Si", "Si", "Si", "Si", "Ge", "Ge", "Si", "Si", "Si", "Si", "Ge", "Ge", "Si", "Ge", "Si", "Si", "Si", "Ge", "Si", "Si", "Si", "Si", "Ge", "Ge", "Ge", "Ge", "Si", "Si", "Ge", "Ge", "Si", "Ge", "Si", "Ge", "Si", "Si", "Si", "Si", "Si", "Si", "Si", "Si", "Si", "Si", "Si", "Si", "Si", "Si", "Si", "Si", "Si", "Si", "Si", "Si", "Si", "Si", "Sn", "Si", "Si", "Si", "Si", "Si", "Si", "Si", "Si", "Si", "Sn", "Si", "Si", "Si", "Si", "Si", "Si", "Si", "Si", "Si", "Si", "Si", "Si", "Si", "Si", "Si", "Si"], "positions_A": [[0.033, 0.007, 0.662], [1.925, 0.021, 2.061], [1.949, 1.885, 3.474], [0.029, 1.89, 4.866], [0.002, 7.661, 6.277], [1.921, 7.675, 7.635], [1.9, 1.914, 8.992], [0.001, 1.896, 10.369], [7.665, 3.835, 0.662], [1.92, 3.821, 2.112], [1.921, 5.802, 3.504], [0.0, 5.789, 4.894], [0.01, 3.862, 6.278], [1.944, 3.847, 7.666], [1.927, 5.768, 9.018], [0.028, 5.786, 10.396], [3.809, 7.662, 0.678], [5.759, 7.673, 2.031], [5.731, 1.934, 3.473], [3.812, 1.915, 4.888], [3.837, 0.006, 6.261], [5.761, 0.019, 7.609], [5.782, 1.905, 8.991], [3.841, 1.891, 10.373], [3.859, 3.864, 0.68], [5.763, 3.849, 2.083], [5.761, 5.748, 3.503], [3.841, 5.765, 4.915], [3.829, 3.833, 6.262], [5.737, 3.82, 7.64], [5.755, 5.775, 9.019], [3.813, 5.79, 10.401], [0.033, 0.007, 11.766], [1.925, 0.021, 13.166], [1.949, 1.885, 14.579], [0.029, 1.89, 15.971], [7.665, 3.835, 11.767], [1.92, 3.821, 13.217], [1.921, 5.802, 14.609], [0.0, 5.789, 15.999], [3.809, 7.662, 11.783], [5.759, 7.673, 13.136], [5.731, 1.934, 14.577], [3.812, 1.915, 15.992], [3.859, 3.864, 11.784], [5.763, 3.849, 13.188], [5.761, 5.748, 14.608], [3.841, 5.765, 16.019], [0.002, 0.002, 17.349], [1.902, 0.019, 18.765], [1.901, 1.94, 20.125], [0.016, 1.938, 21.483], [0.109, 0.015, 22.771], [1.897, 0.024, 24.248], [1.916, 1.925, 25.674], [0.019, 1.939, 27.09], [0.024, 3.839, 17.375], [1.903, 3.825, 18.767], [1.92, 5.743, 20.101], [0.017, 5.739, 21.483], [0.002, 3.817, 22.875], [1.902, 3.822, 24.258], [1.808, 5.765, 25.563], [0.031, 5.742, 27.083], [3.842, 0.115, 17.451], [5.782, 0.019, 18.765], [5.78, 1.921, 20.149], [3.822, 1.939, 21.485], [3.726, 7.681, 22.799], [5.775, 0.021, 24.264], [5.758, 2.033, 25.784], [3.817, 1.944, 27.099], [3.826, 3.732, 17.479], [5.784, 3.824, 18.767], [5.761, 5.762, 20.125], [3.822, 5.741, 21.485], [3.839, 3.839, 22.901], [5.781, 3.81, 24.265], [5.885, 5.638, 25.674], [3.82, 5.748, 27.084], [0.002, 0.002, 28.446], [1.902, 0.019, 29.862], [1.901, 1.94, 31.222], [0.016, 1.938, 32.58], [0.024, 3.839, 28.472], [1.903, 3.825, 29.865], [1.92, 5.743, 31.198], [0.017, 5.739, 32.581], [3.842, 0.115, 28.549], [5.782, 0.019, 29.862], [5.78, 1.921, 31.247], [3.822, 1.939, 32.582], [3.826, 3.732, 28.577], [5.784, 3.824, 29.864], [5.761, 5.762, 31.222], [3.822, 5.741, 32.583]]}, "superlattice_after_relaxing": {"cell_A": [[7.682, 0.0, 0.0], [0.0, 7.682, 0.0], [0.0, 0.0, 33.303]], "symbols": ["Si", "Si", "Si", "Ge", "Si", "Si", "Si", "Si", "Ge", "Ge", "Ge", "Si", "Ge", "Si", "Si", "Si", "Si", "Ge", "Ge", "Si", "Si", "Si", "Si", "Ge", "Ge", "Si", "Ge", "Si", "Si", "Si", "Ge", "Si", "Si", "Si", "Si", "Ge", "Ge", "Ge", "Ge", "Si", "Si", "Ge", "Ge", "Si", "Ge", "Si", "Ge", "Si", "Si", "Si", "Si", "Si", "Si", "Si", "Si", "Si", "Si", "Si", "Si", "Si", "Si", "Si", "Si", "Si", "Si", "Si", "Si", "Si", "Si", "Sn", "Si", "Si", "Si", "Si", "Si", "Si", "Si", "Si", "Si", "Sn", "Si", "Si", "Si", "Si", "Si", "Si", "Si", "Si", "Si", "Si", "Si", "Si", "Si", "Si", "Si", "Si"], "positions_A": [[0.025, -0.009, 0.687], [1.941, 0.015, 2.05], [1.956, 1.887, 3.461], [0.033, 1.89, 4.86], [0.004, 7.661, 6.276], [1.919, 7.676, 7.641], [1.899, 1.914, 9.0], [0.003, 1.897, 10.377], [7.66, 3.855, 0.674], [1.934, 3.83, 2.097], [1.936, 5.802, 3.505], [0.002, 5.789, 4.887], [0.012, 3.863, 6.278], [1.944, 3.847, 7.673], [1.927, 5.768, 9.026], [0.03, 5.784, 10.405], [3.82, 7.68, 0.639], [5.746, 7.672, 2.038], [5.728, 1.937, 3.474], [3.811, 1.917, 4.891], [3.837, 0.01, 6.271], [5.763, 0.021, 7.615], [5.783, 1.906, 9.001], [3.839, 1.889, 10.386], [3.867, 3.847, 0.637], [5.751, 3.853, 2.08], [5.748, 5.747, 3.509], [3.84, 5.765, 4.932], [3.829, 3.831, 6.273], [5.739, 3.82, 7.647], [5.754, 5.776, 9.029], [3.81, 5.791, 10.415], [0.035, 0.008, 11.773], [1.915, 0.023, 13.19], [1.94, 1.882, 14.616], [0.016, 1.906, 16.021], [7.667, 3.833, 11.781], [1.918, 3.816, 13.242], [1.91, 5.801, 14.634], [-0.007, 5.772, 16.047], [3.806, 7.662, 11.805], [5.767, 7.673, 13.147], [5.737, 1.93, 14.592], [3.823, 1.905, 16.009], [3.857, 3.863, 11.802], [5.766, 3.848, 13.203], [5.772, 5.751, 14.621], [3.846, 5.772, 16.018], [-0.007, -0.022, 17.431], [1.931, -0.012, 18.766], [1.936, 1.95, 20.073], [0.021, 1.945, 21.42], [0.109, 0.029, 22.742], [1.89, 0.029, 24.238], [1.915, 1.928, 25.667], [0.023, 1.947, 27.085], [-0.006, 3.859, 17.394], [1.931, 3.849, 18.709], [1.927, 5.727, 20.106], [0.018, 5.733, 21.48], [0.002, 3.803, 22.854], [1.896, 3.817, 24.247], [1.804, 5.763, 25.549], [0.036, 5.736, 27.076], [3.844, -0.005, 17.39], [5.748, -0.005, 18.777], [5.744, 1.925, 20.121], [3.816, 1.944, 21.486], [3.722, 7.683, 22.798], [5.78, 0.027, 24.257], [5.759, 2.039, 25.785], [3.813, 1.954, 27.097], [3.844, 3.842, 17.352], [5.747, 3.843, 18.751], [5.75, 5.754, 20.142], [3.819, 5.734, 21.5], [3.838, 3.835, 22.907], [5.786, 3.804, 24.256], [5.888, 5.634, 25.666], [3.815, 5.741, 27.079], [0.006, 0.004, 28.422], [1.897, 0.026, 29.843], [1.888, 1.906, 31.259], [-0.004, 1.891, 32.631], [0.035, 3.839, 28.482], [1.895, 3.82, 29.913], [1.916, 5.78, 31.207], [0.002, 5.797, 32.577], [3.84, 0.12, 28.533], [5.79, 0.024, 29.829], [5.799, 1.906, 31.235], [3.848, 1.893, 32.562], [3.815, 3.731, 28.598], [5.792, 3.823, 29.865], [5.769, 5.781, 31.194], [3.842, 5.793, 32.552]]}, "run_times": ["r²SCAN+rVV10 relaxation of a strained layer in VASP, 2 runs (32 atoms): 824 to 1,036 s each on 16 vCPUs (AMD EPYC, Intel Xeon).", "r²SCAN and HSE06 levels of a strained layer in VASP, 2 runs (32 atoms): 352 to 1,057 s each on 16 vCPUs (Intel Xeon).", "r²SCAN levels of a strained layer, without and with spin–orbit coupling, in VASP, 2 runs (32 atoms): 290 to 632 s each on 16 vCPUs (Intel Xeon).", "r²SCAN relaxation of the superlattice in VASP (96 atoms): 741 s on 60 vCPUs (Intel Xeon)."]}